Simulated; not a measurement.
{"formula": "SnHPO3", "space_group": "Cc", "property": "Seebeck coefficient against doping and temperature", "of": {"carriers": "electrons"}, "method": {"name": "Boltzmann equation at a constant relaxation time, on HSE06's bands with spin–orbit coupling, as our own script fitted them to its levels and r²SCAN's", "program": "The DFT code and BoltzTraP2 26.3.1", "known_error": "In our only tests with gaps over 1 eV in r²SCAN, on three oxides and TiCoSb, whose gaps reach 2.2 eV, it fell short of all 14 measured coefficients, typically by a third."}, "notes": ["BoltzTraP2 interpolated the bands from 383 k-points that symmetry leaves distinct, and misses further points near the edges by about 1 meV.", "Each mass is that of one parabolic band with as many electrons and the same conductivity or Seebeck coefficient.", "The values without an axis are for grains of all orientations side by side. In so low a symmetry the axes are the conductivity's principal ones, which are found anew at each doping and temperature.", "While one sign of carrier conducts, the coefficient depends on how the relaxation time changes with energy, and not on its length. The second set of values has scattering in proportion to the density of states, which in doped crystals missed measurements by more, nearly always falling short, and sometimes had the wrong sign.", "Doping only moves the Fermi level in the static crystal's bands, which is crude at 10²¹ per cm³. Phonon drag and polarons are left out, and whether the crystal can be so doped or so heated isn't calculated.", "The remaining notes are on the crystal's structure and ground state.", "The gap in r²SCAN+rVV10 is typically 20 to 30% too narrow, by our tests."], "caution": "Some of these results are doubtful; see the notes after them.", "values": {"net_doping_per_cm3": [1e+18, 1e+19, 1e+20, 1e+21], "seebeck_coefficient_microvolt_per_K": {"300 K": [-655, -458, -267, -109], "600 K": [-749, -551, -354, -165], "900 K": [-790, -592, -394, -198]}, "seebeck_coefficient_with_scattering_by_density_of_states_microvolt_per_K": {"300 K": [-590, -392, -205, -87], "600 K": [-703, -505, -311, -140], "900 K": [-759, -561, -364, -178]}, "seebeck_coefficient_by_axis_microvolt_per_K": {"best conducting": {"300 K": [-658, -460, -269, -108], "600 K": [-749, -551, -354, -164], "900 K": [-789, -591, -393, -197]}, "second": {"300 K": [-646, -449, -259, -115], "600 K": [-750, -552, -355, -166], "900 K": [-791, -592, -394, -198]}, "third": {"300 K": [-662, -464, -268, -100], "600 K": [-747, -549, -352, -165], "900 K": [-794, -595, -397, -204]}}, "conductivity_over_relaxation_time_1e18_per_ohm_m_s": {"300 K": [0.014, 0.14, 1.4, 14], "600 K": [0.014, 0.14, 1.4, 14], "900 K": [0.014, 0.14, 1.4, 14]}, "conductivity_over_relaxation_time_by_axis_1e18_per_ohm_m_s": {"best conducting": {"300 K": [0.027, 0.27, 2.7, 28], "600 K": [0.027, 0.27, 2.7, 28], "900 K": [0.027, 0.27, 2.7, 27]}, "second": {"300 K": [0.01, 0.1, 0.99, 9.7], "600 K": [0.0099, 0.099, 0.99, 9.9], "900 K": [0.0098, 0.098, 0.98, 9.7]}, "third": {"300 K": [0.0046, 0.046, 0.47, 4.5], "600 K": [0.0046, 0.046, 0.46, 4.5], "900 K": [0.0045, 0.045, 0.45, 4.5]}}, "fermi_level_above_the_conduction_band_bottom_eV": {"300 K": [-0.13, -0.07, -0.01, 0.09], "600 K": [-0.32, -0.2, -0.08, 0.07], "900 K": [-0.52, -0.35, -0.17, 0.04]}, "conductivity_mass_in_electron_masses": {"300 K": [2.0, 2.0, 2.0, 2.0], "600 K": [2.0, 2.0, 2.0, 2.0], "900 K": [2.0, 2.0, 2.0, 2.1]}, "seebeck_mass_in_electron_masses": {"300 K": [3.5, 3.5, 3.6, 4.0], "600 K": [3.6, 3.6, 3.6, 3.5], "900 K": [3.3, 3.3, 3.3, 3.1]}, "highest_power_factor_over_relaxation_time_1e10_W_per_m_K2_s": {"300 K": 17, "600 K": 38, "900 K": 54}, "doping_at_that_power_factor_per_cm3": {"300 K": 8e+20, "600 K": 1e+21, "900 K": 1e+21}, "seebeck_coefficient_at_that_power_factor_microvolt_per_K": {"300 K": -121, "600 K": -165, "900 K": -198}, "gap_of_these_bands_eV": 4.37}, "structure": {"cell": {"a": 7.053, "b": 12.112, "c": 4.649, "beta": 122.48}, "sites": [["Sn", "4a", 0, 0.1333, 0], ["H", "4a", 0.055, 0.44, 0.5662], ["P", "4a", 0.3983, 0.1381, 0.8413], ["O", "4a", 0.0363, 0.2803, 0.2772], ["O", "4a", 0.2231, 0.0745, 0.5239], ["O", "4a", 0.2953, 0.1937, 0.0248]], "relaxed_in": "r²SCAN+rVV10", "starting_structure": "a measured one from the Crystallography Open Database"}, "ground_state": {"method": "r²SCAN+rVV10", "program": "dft", "energy_above_hull_meV_per_atom": 6, "magnetic_order": "none"}, "notes_on_the_results": {"notes": ["The bands are r²SCAN's, corrected by a fit to HSE06's own levels at 50 k-points. Near the edges the fit misses a point that is left out of it by about 1 meV, on average.", "The bands have a gap of 4.37 eV, against a gap of 3.77 eV in r²SCAN with spin–orbit coupling.", "Within 0.3 eV of their bottom, the conduction bands have minima at a point near k = (0.19, 0.19, −0.56) (2 valleys, in one spin–orbit branch), at a point near k = (0.14, 0.36, 0.44) (2 valleys, in one spin–orbit branch, 0.05 eV higher), at the zone-boundary point k = (0, 0, 0.5) (one valley, in one spin–orbit branch, 0.09 eV higher) and at Γ (one valley, 0.25 eV higher). Here k is in the reciprocal axes of the conventional cell. Valleys with a barrier of under 15 meV between them count as one. Where the coupling parts the spins, a valley that is named for a point may lie beside it.", "The highest power factor is sought among the dopings of 10¹⁷ to 10²¹ per cm³ that give the coefficient the carriers' own sign, and leave the Fermi level within 0.5 eV of the gap. At 600 and 900 K it is still rising at one of those limits."]}, "run_times": {"this_property": ["r²SCAN single point, 2 runs (12 atoms): 9 s (60 k-points) and 21 s (216 k-points) on 4 vCPUs (AMD EPYC).", "r²SCAN single point with band energies (12 atoms, 60 k-points, bands at 119 k-points): 11 s on 16 vCPUs (AMD EPYC).", "r²SCAN single point with band energies, 2 runs (12 atoms, 60 k-points): 11 s (bands at 17 k-points) and 14 s (bands at 32 k-points) on 4 vCPUs (AMD EPYC).", "r²SCAN+SOC single point with band energies, 6 runs (12 atoms, 60 k-points): from 10 s (bands at 13 k-points) to 39 s (bands at 146 k-points) on 16 vCPUs (AMD EPYC), summing to 2.1 min.", "Gaussian-process model of a hybrid's correction to the bands, 3 runs: 1 to 2 s each on 4 vCPUs (AMD EPYC), summing to 5 s.", "HSE06+SOC single point with band energies, 2 runs (12 atoms, 36 k-points, light settings): 1.8 min (bands at 16 k-points) and 2.1 min (bands at 20 k-points) on 16 vCPUs (AMD EPYC).", "BoltzTraP2, band interpolation and Boltzmann transport (12 atoms, 8 bands, 383 irreducible k-points): 8 s on 4 vCPUs (AMD EPYC).", "BoltzTraP2, band interpolation and search for valleys (12 atoms, 8 bands, 383 irreducible k-points): 5 s on 4 vCPUs (AMD EPYC).", "Together these used 1.7 vCPU-hours."]}}